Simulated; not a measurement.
{"formula": "FrOH·H2O", "space_group": "Cmc2_1", "property": "electric field gradients and quadrupole couplings", "method": {"name": "r²SCAN", "program": "dft", "known_error": "In our tests on 74 crystals, 83 quadrupole couplings of various elements lay typically 10% from the measured ones, and within 25% four times in five, though small ones can be far off."}, "notes": ["The gradients are for atoms at rest. Vzz is the tensor's principal value of largest size. A coupling is the size of eQVzz/h, for the isotope's tabulated quadrupole moment Q (Stone, IAEA, INDC(NDS)-0833, 2021). A site's number counts its element's sites in the structure's order.", "We haven't compared a gradient at Fr with measurement, so the known error doesn't cover it.", "Our tests had no ²H. Where water or a CH₃, NH₃ or NH₄ group turns, a measured coupling is an average, and can be far smaller.", "The values leave out spin–orbit coupling.", "The remaining notes are on the crystal's structure and ground state.", "Nearly all the compounds of Fr from which the hull is built are copies of like elements' compounds, so a missing competing phase is likelier than usual.", "The gap in r²SCAN is typically 20 to 30% too narrow, by our tests."], "caution": "Some of these results are doubtful; see the notes after them.", "structure": {"cell": {"a": 4.403, "b": 11.689, "c": 6.488}, "sites": [["Fr", "4a", 0, 0.1571, 0], ["O", "4a", 0, 0.1412, 0.4894], ["O", "4a", 0, 0.4607, 0.1121], ["H", "4a", 0, 0.4886, 0.2522], ["H", "8b", 0.1852, 0.0991, 0.541]], "relaxed_in": "r²SCAN", "starting_structure": "a guess, made by putting other elements into another crystal's structure, with its cell estimated from like compounds, by learned potentials and a fit to DFT's volumes"}, "values": {"sites": {"Fr": {"Vzz_1e21_V_per_m2": -5.41, "asymmetry": 0.76}, "O1": {"Vzz_1e21_V_per_m2": -10.7, "asymmetry": 0.93, "Vzz_axis": "at 90° to the line to its nearest atom, an H", "isotope": "17O", "quadrupole_coupling_size_MHz": 6.64, "highest_NQR_line_MHz": 1.78}, "O2": {"Vzz_1e21_V_per_m2": 13.5, "asymmetry": 0.18, "Vzz_axis": "towards a neighbouring H", "isotope": "17O", "quadrupole_coupling_size_MHz": 8.35, "highest_NQR_line_MHz": 2.49}, "H1": {"Vzz_1e21_V_per_m2": 4.43, "asymmetry": 0.02, "isotope": "2H", "quadrupole_coupling_size_MHz": 0.306, "highest_NQR_line_MHz": 0.231}, "H2": {"Vzz_1e21_V_per_m2": 2.32, "asymmetry": 0.15, "isotope": "2H", "quadrupole_coupling_size_MHz": 0.16, "highest_NQR_line_MHz": 0.126}}}, "ground_state": {"method": "r²SCAN", "program": "dft", "energy_above_hull_meV_per_atom": 9, "magnetic_order": "none"}, "notes_on_the_results": {"notes": ["By Löwdin's projections, O1's p orbital along the axis of Vzz holds 1.94 electrons, and the two across it 1.61 each on average; O2's p orbital along the axis of Vzz holds 1.48 electrons, and the two across it 1.85 each on average. These counts move charge from anions to cations, so they compare only between sites with like neighbours, and to about 0.03 electron. In our tests such counts followed large changes of a gradient, but not always those of about 10%.", "Where the asymmetry is near 1, Vzz's sign and axis say little.", "The remaining notes are on the crystal's structure and ground state.", "The crystal lies 9 meV per atom above another structure of this formula, one built by analogy with a form of CsO₂H₃, in space group Amm2."]}, "run_times": {"this_property": ["r²SCAN single point with electric field gradients (12 atoms, 240 k-points): 9 s on 4 vCPUs (AMD EPYC).", "r²SCAN single point (12 atoms, 240 k-points): 30 s on 4 vCPUs (Intel Xeon).", "Together these used 2.6 vCPU-minutes."]}}